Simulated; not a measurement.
{"formula": "YZrCu", "space_group": "P4/nmm", "property": "electric field gradients and quadrupole couplings", "method": {"name": "r²SCAN", "program": "dft", "known_error": "In our tests on 74 crystals, 83 quadrupole couplings of various elements lay typically 10% from the measured ones, and within 25% four times in five, though small ones can be far off."}, "notes": ["The gradients are for atoms at rest. Vzz is the tensor's principal value of largest size. A coupling is the size of eQVzz/h, for the isotope's tabulated quadrupole moment Q (Stone, IAEA, INDC(NDS)-0833, 2021)."], "caution": "Some of these results are doubtful; see the notes after them.", "structure": {"origin_choice": 2, "cell": {"a": 4.489, "c": 6.735}, "sites": [["Y", "2c", 0.25, 0.25, 0.3744], ["Zr", "2a", 0.75, 0.25, 0], ["Cu", "2c", 0.25, 0.25, 0.7747]], "relaxed_in": "r²SCAN", "starting_structure": "a calculated one from the Alexandria database"}, "values": {"sites": {"Y": {"Vzz_1e21_V_per_m2": 1.31, "asymmetry": 0.0}, "Zr": {"Vzz_1e21_V_per_m2": 2.35, "asymmetry": 0.0, "isotope": "91Zr", "quadrupole_coupling_size_MHz": 9.98, "highest_NQR_line_MHz": 2.99}, "Cu": {"Vzz_1e21_V_per_m2": 4.7, "asymmetry": 0.0, "Vzz_axis": "along c (towards a neighbouring Y)", "isotope": "63Cu", "quadrupole_coupling_size_MHz": 25.0, "highest_NQR_line_MHz": 12.5}}}, "ground_state": {"method": "r²SCAN", "program": "dft", "energy_above_hull_meV_per_atom": 57, "magnetic_order": "none"}, "notes_on_the_results": {"notes": ["By Löwdin's projections, Cu's d orbitals hold 9.62 electrons, and dxy + dx²−y² − (dxz + dyz)/2 − dz² is 0.00, with z along the axis of Vzz. These counts move charge from anions to cations, so they compare only between sites with like neighbours, and to about 0.03 electron. A positive imbalance makes Vzz more positive, but uneven p orbitals, which aren't counted, often outweigh it.", "At Y and Zr, a coarser mesh of k-points may change the gradient by up to a quarter, or by 0.04 × 10²¹ V/m² where it is small."]}, "run_times": {"this_property": ["r²SCAN single point with electric field gradients (6 atoms, 2,916 k-points): 15 s on 16 vCPUs (Intel Xeon).", "r²SCAN single point with electric field gradients (6 atoms, 1,372 k-points): 34 s on 4 vCPUs (Intel Xeon).", "r²SCAN single point (6 atoms, 640 k-points): 25 s on 4 vCPUs (Intel Xeon).", "Together these used 7.9 vCPU-minutes."]}}